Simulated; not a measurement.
{"formula": "LiUCl4", "space_group": "I4_1/a", "property": "Bader charges", "method": {"name": "r²SCAN+U (U = 1 eV on uranium), with Bader's analysis of the density", "program": "our DFT code", "known_error": "In our tests on over 100 crystals, our DFT code's and VASP's mean charges of an element differed by 0.01 e in the median, and by about 0.3 e at most, in perchlorates, where our DFT code's match a calculation with all the electrons."}, "notes": ["A Bader charge is not an oxidation state: in a salt it's usually smaller, and in an alloy it also counts how the atoms share the space.", "Our own script averages the atoms' charges, and gives any maximum of the density on a bond between two like atoms of a non-metal or metalloid to those atoms.", "The values leave out spin–orbit coupling.", "The remaining notes are on the crystal's structure and ground state.", "The ground state's moments on uranium are the spins alone, without the orbital moments that spin–orbit coupling brings. The real moments on uranium, and their order, may be quite different, or they may vanish.", "In our tests on UO₂, CeO₂ and CeF₃, the gap in r²SCAN+U was about 1 to 3 eV too narrow (against the measured gaps in Chen and Kaltsoyannis, J. Phys. Chem. C 126, 11426, 2022; Lukens et al., Chemical Science, 2023; and Itoh et al., Journal of Luminescence, 2009).", "With spin–orbit coupling a gap in r²SCAN+U is usually too narrow, so it needn't be nearer the real one than the gap without.", "r²SCAN+U can choose the wrong magnetic order, or give one to a crystal that really has none."], "structure": {"origin_choice": 2, "cell": {"a": 6.567, "c": 13.614}, "sites": [["Li", "4a", 0, 0.25, 0.125], ["U", "4b", 0, 0.25, 0.625], ["Cl", "16f", 0.1691, 0.0241, 0.7915]], "relaxed_in": "r²SCAN+U (U = 1 eV on uranium)", "starting_structure": "a calculated one from the Alexandria database"}, "values": {"mean_charges_e": {"Li": 0.91, "U": 2.17, "Cl": -0.77}, "mean_basin_volumes_Å3": {"Li": 3.8, "U": 20.9, "Cl": 30.4}}, "ground_state": {"method": "r²SCAN+U", "program": "our DFT code", "energy_above_hull_meV_per_atom": 16, "magnetic_order": "ferromagnetic"}, "run_times": {"this_property": ["Our DFT code, r²SCAN+U single point with Bader charges (12 atoms, 128 k-points, spin-polarised): 2.3 min on 4 vCPUs (Intel Xeon)."]}}